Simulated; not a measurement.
{"title": "Selective deposition: MoO₂Cl₂ [dichlorodioxomolybdenum] on a layer of the inhibitor SiMe₃(NMe₂) [(dimethylamino)trimethylsilane] on bare NiSi(010), in the setting Pnma, whose b is the shortest axis", "layer": {"each_molecule_binds_by": "SiMe₃(NMe₂) → SiC₅H₁₄N* + ½ H₂", "molecules_in_the_full_cell": 1, "molecules_per_nm2": 0.9, "note": "The layer is taken as given here, whether or not it would form and last at a process's temperature."}, "notation": "A star marks what is bound to the surface, and an inhibitor's group is written as its formula in square brackets.", "series": [{"series": "Selective deposition: MoO₂Cl₂ [dichlorodioxomolybdenum] on a layer of SiMe₃(NMe₂) [(dimethylamino)trimethylsilane] on each surface", "what_changes": "the surface"}, {"series": "Selective deposition: each precursor on a layer of SiMe₃(NMe₂) [(dimethylamino)trimethylsilane] on bare NiSi(010), in the setting Pnma, whose b is the shortest axis", "what_changes": "the precursor"}, {"series": "Selective deposition: MoO₂Cl₂ [dichlorodioxomolybdenum] on a layer of each inhibitor on bare NiSi(010), in the setting Pnma, whose b is the shortest axis", "what_changes": "the inhibitor"}], "method": {"slab": "The slab was cut from the bulk crystal, with 5 atomic layers. The lowest 2 are held at the bulk's places. Learned potentials proposed the layer's packing. For this record DFT relaxed all but the 32 held atoms of the slab's 101 (Ni₄₀Si₄₁C₅H₁₄N), in a periodic cell of 10.18 by 11.09 Å at 90° (1.13 nm²) that is 25 Å high.", "dft": "Plane-wave PAW DFT, with a cutoff of 540 eV (around which the plane waves fade out), a 2×2 mesh of k-points shifted from Γ by 0.5 and 0.5 of a step, Gaussian smearing of 0.2 eV and a dipole correction. Each gas is one molecule in a box, at the same cutoff. Structures were converged on r²SCAN+rVV10's own forces, to 0.05 eV/Å, or at worst 0.1, unless a doubt says otherwise, by our optimiser, in which a learned potential only chooses the next point. Each energy is then a single point with a search for lower electronic states, magnetic ones included. The values in optB88-vdW and rev-vdW-DF2 are such single points on r²SCAN+rVV10's structures, and not those methods' own minima or saddles.", "search": "The structures were proposed by the potential PET-MAD (PET-MAD-S 1.6, learned from r²SCAN without spin), with D3(BJ) added. For binding, the whole precursor was dropped on the layer from up to 32 starts, and the lowest were briefly annealed with the layer. A reaction's own start counts as bound too, unless the potential's way in to it has a hump that would hinder it. A lower start behind such a hump is noted, or listed as a reaction if it binds by over 1.8 eV. Each search's energies count from the lowest, in DFT, of a few forms of the layer alone, among them any lower one that it had itself made. These reactions were searched, unless a note says otherwise: up to three sorts with the face itself, at the roomiest places that the layer leaves, and the likeliest of a few sorts of attack on the inhibitor. For each, the precursor was lowered into the layer from up to 32 starts, held with its bonds half made, and annealed. The lowest structures were climbed to saddles, or scanned along those bonds. Where the top was low, the precursor was also drawn back out by stages, to look for a higher point on its way in. DFT then converged the best path's top and its products, but didn't follow the path between them. A saddle has a negative curvature in DFT along the reacting bonds, and may have soft unstable motions besides. Where none was reached, the top is a structure that springs held, without the springs' energy, which can lie above or below the true saddle. Where the way in has a top too, the values are for the one whose free energy at 500 K is estimated to be higher, and each rate takes whichever is higher by its own method and temperature. A second learned potential also annealed some of the best structures, and its structure is used where DFT found that clearly lower. A lower pose or path, or another reaction altogether, may exist.", "warnings": "The optimiser's points go through the program's interface for dynamics, which can warn of a trajectory's energy whenever the search jumps to an unrelated structure. A real change of electronic state at a given structure shows against its single point, and is then listed as a doubt.", "states": "All of these are r²SCAN+rVV10's, unless a key names another method. An atom's number is its place in the cell, and a bonded neighbour is any atom within about 1.3 times the sum of the covalent radii, which at a saddle can be a mere contact. Energies count from the surface before the step, with any arriving gas far away. The dipole is the whole cell's, and is positive where its positive end is on top. The room above a site is the mean distance to the inhibitors' nearest heavy atom from points 1.5, 3 and 4.5 Å above it, each counted up to 6 Å. Positions are those of the precursor and the atoms that hold it, with the vacuum along +z.", "rates": "Rates are by transition-state theory, from each named method's energies on r²SCAN+rVV10's structures, with a value for each temperature. The spread is the range of the methods' logarithms. rev-vdW-DF2 and optB88-vdW are close kin, so their agreement shows little. Gases are ideal, with their translation, rigid rotation, symmetry number and spin. Vibrations from the clean face are r²SCAN+rVV10's harmonic ones for the same sort of state without the inhibitor, so they leave out any entropy that crowding takes. Estimated vibrations come from a rule of ours, which turns a gas's rigid motions into soft vibrations and is fitted to calculated ones, so their prefactors are only typical ones. On 919 calculated states, most of them outside that fit, it misses the free energy's thermal part by 12% on average (about 13-fold in a rate at 280 °C), and by far more with bulky ligands, so it's shifted to match a like calculated state where there is one. Every site is taken to cover 0.2 nm², to match the calculated one, to ignore its neighbours and to trap each molecule that strikes it while it's empty. Desorption follows from that by detailed balance. “At once” marks a constant over kT/h, about 10¹³ s⁻¹, where this theory fails and no spread is given. A reaction's rate is how fast an unreacted site is converted for good, if that were its only reaction. A product can fall back until its by-product leaves, or until a further step uses it up, which is assumed to take a second. Only the time that a site spends unreacted is counted, so a rate can exceed that step's. The rate includes the wait for a molecule, so it can't exceed the collisions, and methods that all reach that limit may still differ on the barrier. Tunnelling, other conformers and a weakly bound molecule's free gliding are left out, so the spread isn't the whole error. These are single steps on an ideal face, and not rates of growth."}, "known_errors": ["This method's transition states missed our check against measurements: r²SCAN+rVV10 put 18 of 19, mostly of small molecules on silicon and metals, lower against the gas than experiments do, and was off by 0.38 eV on average (76% of their mean size, or 3.7 decades in a rate at 250 °C), and rev-vdW-DF2 by 0.30 eV (59%). A second check judged r²SCAN+rVV10's mean errors by pass marks that we fixed beforehand. Its measurements are mostly of small molecules, and its desorptions mostly of weakly bound ones, near 200 K. The 55 free-energy barriers to desorption from metals were 22% off, mostly too high, which passes, but is no better than guessing one value for all (rev-vdW-DF2 was 30% off, mostly too low, and misses). Without Au and Ag r²SCAN+rVV10's error is 32%, which would miss. The 31 on bare oxides and graphite were 18% off, which passes (rev-vdW-DF2 was 29% off, and misses). The 20 prefactors of desorption were 1.5 decades off, mostly too high, which only just passes, but is no better than guessing one value for all. The 16 free-energy barriers to a first reaction on metals were 26% off, mostly too low, which misses (rev-vdW-DF2 was 26% off, mostly too low, and misses). The 14 free-energy barriers to a layer's decomposition on metals were 51% off, mostly too high, which misses, and is no better than guessing one value for all (rev-vdW-DF2 was 50% off, and misses). The worst was four times too high, in a perfect layer that left its fragments no free site, and 3 more layers gave no value. The 10 chances that a precursor reacts at a collision were 4.2 decades off, too high in 8, which misses, and is no better than guessing one value for all (rev-vdW-DF2 was 4.0 decades off, too high in 8, and misses). About half of those references are our estimates from the dose that saturates a face, whereas the calculation is for its best site. The 12 chances that H₂ or CH₄ reacts at a collision with a metal were 1.6 decades off, too high in 12, which passes (rev-vdW-DF2 was 1.0 decades off, too high in 10, and passes). The 43 full layers' densities were 27% off, which misses. On metals the outcome was right for 42 of 43 molecules that react on heating, and 18 of 27 that leave whole, which misses. Another 5 of its slowest cases hadn't ended. No rate was checked for a precursor of Mo, Ru or Hf, on a native oxide, or for any precursor on a layer.", "The layer is one packing in a small periodic cell, on an ideal slab, and a missing molecule repeats in every cell. A real layer has a range of gaps, and boundaries and dirt, and can spread aside to make room. A co-reactant can also change it, as by hydrolysing a silane's remaining ligands. So these numbers don't say whether a real film grows. No barrier in a layer has been checked against a measurement.", "Forty cases on layers were searched again, from another seed and with twice the effort. In r²SCAN+rVV10, 76 bound states moved by 0.06 eV on average (5% of the binding), and three were lower by 0.2 to 0.9 eV. 126 reactions' tops moved by 0.15 eV (13% of their mean distance from the gas's level): 12 were lower by 0.2 to 1.3 eV, and 14 higher by 0.2 to 1.0. So the fastest rate at 250 °C moved over a hundredfold on 17 of 75 faces. Both searches share their potentials and their rules for sites, and can miss the same path.", "Outside the rates, energies are electronic ones, extrapolated to no smearing, with no zero-point, thermal or entropy terms and no spin–orbit coupling. They hold for this slab and coverage, and the slab's size wasn't varied for this case.", "These are calculated steps on ideal slabs, and no forecast of whether or where a film grows, even where the methods agree. A rule that we built on such steps called 22 of 50 published cases of selective deposition rightly (44%), where always saying “no selectivity” gets 25.", "The NiSi(010) slab isn't in its lowest form. The values here count from the slab as it was prepared, unless they say otherwise. We didn't test whether a state has taken a lower form."], "on_the_full_layer": {"the_layer_alone": {"room_above_the_roomiest_site_Å": 4.7, "work_function_eV": 3.29, "dipole_e_Å": 1.02}, "binding": {"value": {"quantity": "adsorption energy of the whole precursor, which is negative where it binds", "eV": {"r²SCAN+rVV10": -2.87, "optB88-vdW": -2.4, "rev-vdW-DF2": -2.24}, "agreement": "The slab's 3 methods with dispersion agree on the sign, and span 0.63 eV, or 22% of r²SCAN+rVV10's value."}, "held_by": "bonding of its O to the face's Si, bonding of its Mo to the face's Si and bonding of its Cl to the face's Ni", "shortest_distances_Å": {"its Cl to the face's Ni": 2.38, "its Mo to the face's Si": 2.64, "its O to the face's Si": 1.64}, "height_of_its_Mo_above_the_undisturbed_layer's_highest_heavy_atom_Å": -2.3, "bader_charge_of_the_bound_molecule_e": -1.53, "changes_among_the_surface's_own_bonds": "Si73–Si79 parted"}, "reactions": [{"sort": "scission of its Mo–O bond", "equation": "MoO₂Cl₂ → MoOCl₂* + O*"}, {"sort": "the reaction of a pose as DFT relaxed it", "equation": "MoO₂Cl₂ → its products* (Mo–Cl parted)", "outcome": "A pose that the learned potential had reached from the gas, with springs keeping the precursor whole, reacted as DFT relaxed it. No barrier before that pose was searched for.", "values": [{"quantity": "reaction energy with all the products on the surface, from the layer and the gas apart", "eV": {"r²SCAN+rVV10": -2.57, "optB88-vdW": -2.26, "rev-vdW-DF2": -2.1}, "agreement": "The slab's 3 methods with dispersion agree on the sign, and span 0.47 eV, or 18% of r²SCAN+rVV10's value."}], "states": [{"state": "the products on the surface", "energy_eV": -2.57, "height_of_its_Mo_above_the_undisturbed_layer's_highest_heavy_atom_Å": -2.4, "other_changes_among_the_surface's_own_bonds": "Si73–Si79, Si75–Si77 and Si75–Si79 parted", "bonded_neighbours_Å": {"Mo102": "O103 1.75, O104 1.77, Cl105 2.31, Si77 2.39"}, "bader_charges_e": {"Mo102": 1.75}, "work_function_eV": 4.1, "dipole_e_Å": 0.53}]}], "not_searched": ["No further reaction was searched, since in the learned potential the precursor reacts freely with the face itself."], "rates": {"celsius": [250, 400, 550], "gas_pressure_Pa": 10, "log10_collisions_with_a_site_per_second": [4.2, 4.2, 4.1], "the_whole_molecule": {"vibrations": "estimated", "entropy_of_adsorption_J_per_mol_K_at_400_C_and_1_bar": -197, "desorption": {"log10_prefactor_per_second_at_400_C": 18.2, "arrhenius_activation_energy_eV_at_400_C": {"r²SCAN+rVV10": 2.8, "rev-vdW-DF2": 2.16, "optB88-vdW": 2.33}, "log10_rate_constant_per_second": {"r²SCAN+rVV10": [-8.8, -2.7, 1.1], "rev-vdW-DF2": [-2.6, 2.0, 5.0], "optB88-vdW": [-4.2, 0.8, 4.0], "spread": [6.2, 4.7, 3.9]}}, "log10_share_of_sites_taken_if_it_did_not_react": {"r²SCAN+rVV10": [0.0, 0.0, 0.0], "rev-vdW-DF2": [0.0, 0.0, -0.9], "optB88-vdW": [0.0, 0.0, -0.2], "spread": [0.0, 0.0, 0.9]}}, "reactions": [{"equation": "MoO₂Cl₂ → MoOCl₂* + O*"}, {"equation": "MoO₂Cl₂ → its products* (Mo–Cl parted)", "note": "No barrier was found on the path to its product. By r²SCAN+rVV10 at 250 °C its product mostly falls back, so its rate rests on the assumed further step, and would be higher if that is quicker.", "vibrations": "estimated", "log10_rate_per_site_per_second_if_it_were_the_only_reaction": {"r²SCAN+rVV10": [-3.6, -2.8, -2.3], "rev-vdW-DF2": [-1.9, -1.5, -2.2], "optB88-vdW": [-2.0, -1.6, -1.5], "spread": [1.7, 1.3, 0.8]}}]}}, "notes_on_the_results": {"doubts": ["This five-layer slab takes a (1×2) distortion of up to 0.5 Å, which is calculated and not a measured one, and an adsorbate can change it."]}, "run_times": ["annealing of the layer with the learned potential PET-MAD and D3(BJ) (101 atoms): 206 s on 16 vCPUs (AMD EPYC).", "search for the precursor's poses on the layer with the learned potential PET-MAD and D3(BJ) (106 atoms): 518 s on 16 vCPUs (AMD EPYC).", "search for the precursor's reaction in the layer with the learned potential PET-MAD and D3(BJ) (106 atoms): 1,476 s on 16 vCPUs (Intel Xeon).", "r²SCAN+rVV10 relaxation of a molecule in the DFT code, with the learned potential PET-MAD choosing the steps (5 atoms): 22 s on 8 vCPUs (AMD EPYC).", "r²SCAN+rVV10 single point of a molecule in the DFT code, with a search for lower electronic states (5 atoms): 33 s on 8 vCPUs (AMD EPYC).", "r²SCAN+rVV10 relaxation, with the learned potential PET-MAD choosing the steps, 5 runs (101 to 106 atoms): 172 to 561 s each on 16 vCPUs (AMD EPYC, Intel Xeon).", "anneals by molecular dynamics, and relaxations with a learned potential, and not DFT, 2 runs (106 atoms): 93 to 146 s each on one shared H100.", "r²SCAN+rVV10 single point, with a search for lower electronic states, 6 runs (101 to 106 atoms): 531 to 2,212 s each on 16 vCPUs (AMD EPYC, Intel Xeon).", "r²SCAN+rVV10 search for a saddle in the DFT code, with the learned potential PET-MAD choosing the steps (106 atoms): 929 s on 16 vCPUs (Intel Xeon).", "rev-vdW-DF2 single point, with a search for lower electronic states, 5 runs (101 to 106 atoms): 200 to 866 s each on 16 vCPUs (AMD EPYC, Intel Xeon).", "optB88-vdW single point, with a search for lower electronic states, 5 runs (101 to 106 atoms): 187 to 455 s each on 16 vCPUs (AMD EPYC, Intel Xeon).", "rev-vdW-DF2 single point of a molecule in the DFT code, with a search for lower electronic states (5 atoms): 16 s on 8 vCPUs (AMD EPYC).", "optB88-vdW single point of a molecule in the DFT code, with a search for lower electronic states (5 atoms): 15 s on 8 vCPUs (AMD EPYC)."]}